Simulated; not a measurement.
{"formula": "Zn3(AsO4)2·4H2O", "space_group": "P-1", "property": "refractive index and optical absorption", "method": {"name": "r²SCAN by independent particles, moved to HSE06's gap, without excitons, local fields, phonons or spin–orbit coupling", "program": "dft", "known_error": "In our tests on 54 crystals with direct gaps over 1.2 eV, it missed the refractive index measured below the gap by 3% on average, while Abbe numbers were about a quarter too high, and absorption near the edge was often only half the measured."}, "notes": ["The remaining notes are on the crystal's structure and ground state.", "The gap in r²SCAN is typically 20 to 30% too narrow, by our tests."], "structure": {"cell": {"a": 5.412, "b": 5.945, "c": 7.604, "alpha": 92.82, "beta": 94.98, "gamma": 90.96}, "sites": [["Zn", "1a", 0, 0, 0], ["Zn", "2i", 0.3133, 0.2407, 0.3979], ["H", "2i", 0.2462, 0.3949, 0.0312], ["H", "2i", 0.2481, 0.7692, 0.7734], ["H", "2i", 0.264, 0.3005, 0.8342], ["H", "2i", 0.3972, 0.7716, 0.9605], ["As", "2i", 0.164, 0.7391, 0.3696], ["O", "2i", 0.1395, 0.3052, 0.6065], ["O", "2i", 0.1894, 0.9732, 0.2486], ["O", "2i", 0.2291, 0.7617, 0.901], ["O", "2i", 0.2778, 0.5147, 0.2622], ["O", "2i", 0.2747, 0.2587, 0.9583], ["O", "2i", 0.33, 0.8031, 0.5645]], "relaxed_in": "r²SCAN", "starting_structure": "a calculated one from the Materials Project"}, "values": {"refractive_index_at_long_wavelengths": 1.67, "electronic_permittivity": 2.78, "refractive_index_at_589_nm": 1.68, "refractive_index_at_589_nm_by_polarisation": {"at 34° from b": 1.67, "at 32° from a": 1.68, "at 21° from c": 1.7}, "birefringence_at_long_wavelengths": 0.037, "birefringence_at_589_nm": 0.037, "abbe_number": 54, "onset_of_direct_absorption_at_1_per_μm_eV": 5.54, "onset_above_band_gap_eV": 0.34, "onset_of_direct_absorption_at_10_per_μm_eV": 6.09, "direct_absorption_at_589_nm_per_μm": 0, "efficiency_of_an_ideal_solar_cell_0.5_μm_thick_by_direct_absorption_percent": 0.0}, "ground_state": {"method": "r²SCAN", "program": "dft", "energy_above_hull_meV_per_atom": 0, "magnetic_order": "none"}, "notes_on_the_results": {"notes": ["Every transition is moved up by 1.40 eV, which makes the least direct gap 5.24 eV, as in HSE06. The band gap in HSE06 is 5.19 eV, and without phonons nothing is absorbed between the two.", "The transition across r²SCAN's least direct gap, at Γ, is forbidden or nearly so: its Kane energy 2|p|²/m is under 0.01 eV. The first transition at that point whose mean Kane energy is 1 eV or more lies 0.26 eV higher.", "Some polarisation reaches 1 per μm at 5.50 eV, and at 5.70 eV all of them do, a spread of 0.21 eV. The first polarisation lies at 20° from b and the last at 43° from c, 82° apart.", "Up to 12 eV, the mean ε₂, smoothed, has a peak of 1.8 at 8.9 eV.", "The onsets share the error of HSE06's gap. In our tests on crystals other than halides to which it gave 4 to 6 eV, HSE06 missed 14 measured band gaps by 0.4 eV on average, nearly always too narrow, and 28 edges of absorption by as much, either way."]}, "run_times": {"this_property": ["HSE06 single point with band energies (25 atoms, 24 k-points, bands at 5 k-points): 25 s on 16 vCPUs (AMD EPYC).", "r²SCAN single point with independent-particle optics, 2 runs (25 atoms, 72 k-points): 12 s (1 k-point for the optics, 38 empty bands) and 2.3 min (60 empty bands) on 16 vCPUs (AMD EPYC).", "Together these used 47 vCPU-minutes."]}}